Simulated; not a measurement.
{"formula": "C16H17ClO6", "space_group": "C2", "property": "refractive index and optical absorption", "method": {"name": "r²SCAN+rVV10 by independent particles, moved to HSE06's gap, without excitons, local fields, phonons or spin–orbit coupling", "program": "dft", "known_error": "In our tests on three crystals of molecules or rare-gas atoms the refractive index was 6 to 9% too high, partly because their relaxed cells are denser than the measured ones."}, "notes": ["Local fields, which are strong in a molecule or a molecular ion, would lower the index most along its bonds, and can halve the birefringence, though they hardly changed a carbonate's.", "The onsets rest on HSE06's gap, which is too narrow in such crystals, and leave out excitons, which lower a real edge and so take back much of that error, or reverse it. In our two tests, that gap lay 0.3 and 0.4 eV above the measured edge of absorption.", "The remaining notes are on the crystal's structure and ground state.", "In a crystal of molecules, the gap in r²SCAN+rVV10 was typically 35 to 45% narrower than by G₀W₀ in our tests."], "structure": {"cell": {"a": 24.574, "b": 5.227, "c": 13.004, "beta": 116.92}, "sites": [["C", "4c", 0.0128, 0, 0.2172], ["C", "4c", 0.0445, 0.1509, 0.3288], ["C", "4c", 0.0701, 0.1157, 0.9613], ["C", "4c", 0.0555, 0.832, 0.1955], ["C", "4c", 0.0968, 0.3226, 0.049], ["C", "4c", 0.0827, 0.9635, 0.4258], ["C", "4c", 0.1082, 0.0907, 0.544], ["C", "4c", 0.1093, 0.7579, 0.2788], ["C", "4c", 0.1265, 0.7644, 0.6842], ["C", "4c", 0.1324, 0.8419, 0.4006], ["C", "4c", 0.1518, 0.3929, 0.8146], ["C", "4c", 0.1707, 0.5688, 0.7563], ["C", "4c", 0.1915, 0.2027, 0.8813], ["C", "4c", 0.2291, 0.5514, 0.7638], ["C", "4c", 0.2315, 0.8607, 0.1695], ["C", "4c", 0.25, 0.1878, 0.8898], ["H", "4c", -0.0138, 0.445, 0.624], ["H", "4c", 0.0239, 0.8857, 0.7805], ["H", "4c", 0.0048, 0.8182, 0.4079], ["H", "4c", 0.0402, 0.7646, 0.1078], ["H", "4c", 0.0687, 0.343, 0.0939], ["H", "4c", 0.0712, 0.1433, 0.5643], ["H", "4c", 0.0751, 0.2926, 0.3201], ["H", "4c", 0.0961, 0.5051, 1.0077], ["H", "4c", 0.1056, 0.4057, 0.8045], ["H", "4c", 0.1359, 0.2577, 0.5497], ["H", "4c", 0.1431, 0.271, 0.1106], ["H", "4c", 0.139, 0.6319, 0.2605], ["H", "4c", 0.154, 0.6853, 0.461], ["H", "4c", 0.177, 0.0644, 0.926], ["H", "4c", 0.1858, 0.8487, 0.1618], ["H", "4c", 0.219, 0.5402, 0.0573], ["H", "4c", 0.2432, 0.6868, 0.7175], ["O", "4c", -0.0003, 0.2713, 0.3513], ["O", "4c", 0.0154, 0.1843, 0.8755], ["O", "4c", 0.0457, 0.7534, 0.4267], ["O", "4c", 0.0757, 0.788, 0.6772], ["O", "4c", 0.0933, 0.9091, 0.9648], ["O", "4c", 0.1487, 0.9115, 0.6274], ["Cl", "4c", 0.1949, 0.0692, 0.4329]], "relaxed_in": "r²SCAN+rVV10", "starting_structure": "a measured one from the Crystallography Open Database"}, "values": {"refractive_index_at_long_wavelengths": 1.69, "electronic_permittivity": 2.86, "refractive_index_at_589_nm": 1.72, "refractive_index_at_589_nm_by_polarisation": {"along c": 1.65, "along b": 1.71, "perpendicular to the bc plane": 1.81}, "birefringence_at_long_wavelengths": 0.143, "birefringence_at_589_nm": 0.159, "abbe_number": 30, "onset_of_direct_absorption_at_1_per_μm_eV": 4.93, "onset_above_band_gap_eV": 0.04, "onset_of_direct_absorption_at_10_per_μm_eV": 4.99, "direct_absorption_at_589_nm_per_μm": 0, "efficiency_of_an_ideal_solar_cell_0.5_μm_thick_by_direct_absorption_percent": 0.0}, "ground_state": {"method": "r²SCAN+rVV10", "program": "dft", "energy_above_hull_meV_per_atom": 221, "magnetic_order": "none"}, "notes_on_the_results": {"notes": ["Every transition is moved up by 0.87 eV, which makes the least direct gap 4.92 eV, as in HSE06. The band gap in HSE06 is 4.89 eV, and without phonons nothing is absorbed between the two.", "The transition across r²SCAN+rVV10's least direct gap, at Γ, is weak: its Kane energy 2|p|²/m is 0.03 eV, as a mean over polarisations. That is summed over the 2 transitions within about 0.03 eV of the lowest. The first transition at that point whose mean Kane energy is 1 eV or more lies 0.81 eV higher. But absorption is strong just above that gap, so the transition across the least direct gap doesn't describe the edge.", "The polarisations' onsets lie close together: their spread, from where one reaches 1 per μm to where all do, is 0.04 eV.", "Up to 12 eV, the mean ε₂, smoothed by 0.1 eV, has peaks of 3.3 at 5.1 eV, 1.8 at 5.8 eV, 3.2 at 6.3 eV and 1.6 at 7.8 eV.", "The remaining notes are on the crystal's structure and ground state.", "Its volume ends 7% smaller than in the measured structure from which it began. The calculation leaves out thermal and zero-point expansion."]}, "run_times": {"this_property": ["HSE06 single point with band energies (80 atoms, 10 k-points, bands at 4 k-points): 96 s on 32 vCPUs (Intel Xeon).", "r²SCAN+rVV10 single point with independent-particle optics (80 atoms, 24 k-points, 12-point k-mesh for the optics, 309 bands, k·p interpolation between the k-points): 1.8 min on 16 vCPUs (Intel Xeon).", "r²SCAN+rVV10 single point with independent-particle optics (80 atoms, 24 k-points, 1 k-point for the optics, 118 empty bands): 60 s on 16 vCPUs (Intel Xeon).", "Together these used 96 vCPU-minutes."]}}